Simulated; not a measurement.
{"formula": "ScMg2Zn6", "space_group": "P6/mmm", "property": "plasma frequency and Fermi velocity", "method": {"name": "r²SCAN", "program": "The DFT code and BoltzTraP2 26.3.1", "known_error": "In our tests on 28 metals, its plasma frequencies missed the measured ones by 13% in the median and were mostly too high, most of all in the magnets Fe and FeSn, at 1.7 and 2.6 times the measured."}, "notes": ["BoltzTraP2 interpolated the bands from 4902 irreducible k-points. The sums over the Fermi surface are at 300 K, without spin–orbit coupling. The plasma frequency is Drude's, unscreened. All electrons are taken to have one mean free path λ, which isn't calculated. Correlations that make electrons heavier are left out."], "values": {"plasma_frequency_eV": 5.48, "rms_fermi_velocity_1e5_m_per_s": 6.43, "resistivity_times_mean_free_path_1e-16_ohm_m2": 11.4, "lowest_plasma_frequency_eV": 4.95, "highest_plasma_frequency_eV": 6.42, "resistivity_times_mean_free_path_along_best_axis_1e-16_ohm_m2": 8.84, "resistivity_times_mean_free_path_along_worst_axis_1e-16_ohm_m2": 13.2}, "structure": {"cell": {"a": 7.532, "c": 3.061}, "sites": [["Sc", "1a", 0, 0, 0], ["Mg", "2c", "1/3", "2/3", 0], ["Zn", "6k", 0.3336, 0, 0.5]], "relaxed_in": "r²SCAN", "starting_structure": "a calculated one from the Alexandria database"}, "ground_state": {"method": "r²SCAN", "program": "dft", "energy_above_hull_meV_per_atom": 60, "magnetic_order": "none"}, "notes_on_the_results": {"notes": ["The plasma frequency is 4.95 eV in the ab plane and 6.42 along c, with a root mean square of 5.48. On their own k-mesh, these sums have 0.46 states per eV and atom at the Fermi level.", "The resistivity times λ is 13.2 × 10⁻¹⁶ Ω m² in the ab plane and 8.84 along c, with a harmonic mean of 11.4."]}, "run_times": {"this_property": ["r²SCAN single point with band energies, 2 runs (9 atoms, 351 k-points): 27 s (bands at 56 k-points) and 31 s (bands at 132 k-points) on 4 vCPUs (Intel Xeon).", "r²SCAN single point with band energies, 10 runs (9 atoms, 351 k-points): from 5 s (bands at 304 k-points) to 19 s (bands at 2,451 k-points) on 16 vCPUs, summing to 1.8 min.", "BoltzTraP2, band interpolation and Boltzmann transport, 5 runs (9 atoms): from 10 s (6 bands, 56 irreducible k-points) to 42 s (6 bands, 1,830 irreducible k-points) on 4 vCPUs (AMD EPYC), summing to 93 s.", "BoltzTraP2, band interpolation and Boltzmann transport (9 atoms, 6 bands, 4,902 irreducible k-points): 2.7 min on 32 vCPUs (AMD EPYC).", "Together these used 2.1 vCPU-hours."]}}